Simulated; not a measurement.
{"formula": "Mg2Cu2In", "space_group": "P4/mbm", "property": "Bader charges", "method": {"name": "r²SCAN, with Bader's analysis of the density", "program": "our DFT code", "known_error": "In our tests on over 100 crystals, our DFT code's and VASP's mean charges of an element differed by 0.01 e in the median, and by about 0.3 e at most, in perchlorates, where our DFT code's match a calculation with all the electrons."}, "notes": ["A Bader charge is not an oxidation state: in a salt it's usually smaller, and in an alloy it also counts how the atoms share the space.", "Our own script averages the atoms' charges, and gives any maximum of the density on a bond between two like atoms of a non-metal or metalloid to those atoms.", "Electrons between the atoms, as in an electride, count as an atom's unless the density has a maximum there."], "values": {"mean_charges_e": {"Mg": 1.56, "Cu": -1.27, "In": -0.58}, "mean_basin_volumes_Å3": {"Mg": 6.2, "Cu": 23.0, "In": 27.4}}, "structure": {"cell": {"a": 6.995, "c": 3.509}, "sites": [["Mg", "4g", 0.1631, 0.6631, 0], ["Cu", "4h", 0.3726, 0.8726, 0.5], ["In", "2b", 0, 0, 0.5]], "relaxed_in": "r²SCAN", "starting_structure": "a calculated one from the Alexandria database"}, "ground_state": {"method": "r²SCAN", "program": "our DFT code", "energy_above_hull_meV_per_atom": 36, "magnetic_order": "none"}, "run_times": {"this_property": ["Our DFT code, r²SCAN single point with Bader charges (10 atoms, 504 k-points): 27 s on 4 vCPUs (AMD EPYC)."]}}